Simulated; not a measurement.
{"formula": "Sr5C4S", "space_group": "Cm", "property": "relaxed structure and formation energy", "method": {"name": "r²SCAN", "program": "dft", "known_error": "On alloys and other crystals with few anions or none in our tests, it missed measured formation enthalpies by 0.05 eV per atom and volumes by 1.5% on average. Its competing phases and elements may have used any of our builds. Put on one zero, their energies agreed within 0.13 meV per atom in nine of ten, but about one magnetic run in fifty ended in another state."}, "notes": ["A learned potential took the relaxation's first steps, and DFT finished it. No distortion of lower symmetry was looked for, except any that an order of spins or orbitals brings, so the crystal may be unstable against one.", "The hull is built from a list of measured and predicted phases of these elements, in the same method. Most of those were relaxed by a learned potential and then loosely by DFT, which in a few left the potential's cell as it was.", "The states at the Fermi level are averaged over about 0.1 eV.", "A label such as Sr1 counts that element's sites, in the structure's order.", "Our list of phases has no other structure of this formula, so none was compared.", "r²SCAN can give a metal moments that are too large, or that the real one lacks, and can choose the wrong order."], "structure": {"cell": {"a": 13.492, "b": 5.764, "c": 9.52, "beta": 131.13}, "sites": [["Sr", "2a", 0, 0, 0], ["Sr", "2a", 0.1827, 0, 0.6134], ["Sr", "2a", 0.3758, 0, 0.2032], ["Sr", "2a", 0.5669, 0, 0.7649], ["Sr", "2a", 0.767, 0, 0.4044], ["C", "2a", 0.0198, 0, 0.7077], ["C", "2a", 0.1348, 0, 0.8668], ["C", "2a", 0.6259, 0, 0.5327], ["C", "2a", 0.7437, 0, 0.6881], ["S", "2a", 0.2744, 0, 0.4]], "relaxed_in": "r²SCAN", "before_relaxation": {"source": "a calculated one from the Open Quantum Materials Database", "space_group": "Cm", "cell": {"a": 13.468, "b": 5.798, "c": 9.534, "beta": 131.02}, "sites": [["Sr", "2a", 0, 0, 0], ["Sr", "2a", 0.1851, 0, 0.613], ["Sr", "2a", 0.3781, 0, 0.2004], ["Sr", "2a", 0.5669, 0, 0.7619], ["Sr", "2a", 0.7684, 0, 0.4016], ["C", "2a", 0.021, 0, 0.7044], ["C", "2a", 0.1349, 0, 0.8668], ["C", "2a", 0.6269, 0, 0.5326], ["C", "2a", 0.7467, 0, 0.6858], ["S", "2a", 0.2751, 0, 0.3974]]}}, "values": {"formation_energy_eV_per_atom": -0.523, "energy_above_hull_meV_per_atom": 84, "cohesive_energy_eV_per_atom": 4.76, "band_gap_eV": 0.0, "states_at_fermi_level_per_eV_per_atom": 0.4, "unenhanced_sommerfeld_coefficient_mJ_per_K2_per_mol_of_atoms": 0.95, "density_g_per_cm3": 3.09, "volume_Å3_per_atom": 27.88, "magnetic_order": "antiferromagnetic", "kind_of_order_is_decided_in_this_method": true, "net_moment_μB_per_formula_unit": 0.0, "dimensions_of_bonding": 3, "is_polar": true, "nearest_neighbours_Å": {"C–C": 1.27, "Sr–C": 2.65, "Sr–S": 2.88}, "neighbours": {"Sr1": "3 C (1 at 2.70, 1 at 2.82 and 1 at 2.97 Å) and 1 S at 3.11 Å [SrC₃S, flat, with angles of 25 to 169°]", "Sr2 and Sr4": "6 C at 2.80 to 2.99 Å and 1 S at 2.99 to 3.10 Å", "Sr3": "2 C at 2.67 and 2.70 Å and 1 S at 2.96 Å [SrC₂S, flat, with angles of 91, 93 and 176°]", "Sr5": "3 C (1 at 2.65, 1 at 2.86 and 1 at 2.92 Å) and 2 S at 2.88 Å", "C1, C2, C3 and C4": "1 C at 1.27 Å and 5 Sr at 2.65 to 2.99 Å", "S": "6 Sr at 2.88 to 3.11 Å"}, "shortest_distances_of_other_pairs_Å": {"Sr–Sr": 3.97}, "lowest_mixture_of_other_formulas": [{"formula": "Sr2C3", "space_group": "C2/m", "share_of_atoms": 0.667, "formation_energy_eV_per_atom": -0.172, "structure_is_from": "our own calculations"}, {"formula": "SrS", "space_group": "Fm-3m", "share_of_atoms": 0.2, "formation_energy_eV_per_atom": -2.464, "structure_is_from": "the Materials Project"}, {"formula": "Sr", "share_of_atoms": 0.133}], "energy_above_that_mixture_meV_per_atom": 84}, "notes_on_the_results": {"notes": ["Through its 2 to 6 C and 1 to 2 S, each Sr shares faces with 0 to 4 Sr, edges with 2 to 8 Sr, and corners with 5 to 9 Sr.", "The formation energy is relative to fcc Sr (ferromagnetic in r²SCAN, unlike the real metal; the moments lower that metal by about 8 meV per Sr atom), graphite and orthorhombic S₈."]}, "run_times": {"relaxation_and_ground_state": ["The learned potential PET-MAD, first guess at the structure, which DFT may not use (10 atoms): 10 s on 4 vCPUs (AMD EPYC).", "r²SCAN single point, 2 runs (10 atoms): 10 s (144 k-points, light settings) and 25 s (36 k-points, spin-polarised) on 4 vCPUs (AMD EPYC).", "r²SCAN single point, 12 runs: from 13 s (10 atoms, 360 k-points) to 52 s (10 atoms, 360 k-points, spin-polarised) on 16 vCPUs (AMD EPYC), summing to 5.3 min.", "r²SCAN relaxation, 3 runs: from 17 s (10 atoms, 160 k-points, 6 steps) to 42 s (10 atoms, 160 k-points, spin-polarised, 5 steps) on 16 vCPUs (AMD EPYC), summing to 87 s.", "r²SCAN single point with band energies (20 atoms, 168 k-points, bands at 149 k-points, spin-polarised): 82 s on 16 vCPUs (AMD EPYC).", "Together these used 2.2 vCPU-hours."]}}